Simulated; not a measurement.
{"formula": "BaSr2UO6", "space_group": "Pc", "property": "refractive index and optical absorption", "method": {"name": "r²SCAN with spin–orbit coupling, by independent particles, with the shift that would give HSE06's gap without the coupling, and without excitons, local fields or phonons", "program": "dft", "known_error": "In our tests it missed 15 measured gaps of compounds of Tl, Pb or Bi by 0.4 eV on average, mostly too low, and eight refractive indices were 4% too high."}, "notes": ["Each transition is smeared by 0.1 eV, which limits how well an onset is placed.", "The remaining notes are on the crystal's structure and ground state.", "Where empty 5f levels set the gap, that in r²SCAN can be far narrower than a hybrid functional's, and we haven't tested it against measurement.", "With spin–orbit coupling a gap in r²SCAN is usually too narrow, so it needn't be nearer the real one than the gap without."], "caution": "Some of these results are doubtful; see the notes after them.", "structure": {"cell": {"a": 6.131, "b": 6.283, "c": 10.663, "beta": 125.02}, "sites": [["Ba", "2a", 0, 0.2141, 0], ["Sr", "2a", 0.2582, 0.2448, 0.7487], ["Sr", "2a", 0.5201, 0.3011, 0.4943], ["U", "2a", 0.7607, 0.2496, 0.2513], ["O", "2a", 0.1015, 0.2111, 0.4758], ["O", "2a", 0.4413, 0.3026, 0.0243], ["O", "2a", 0.5355, 0.0716, 0.303], ["O", "2a", 0.631, 0.4885, 0.8147], ["O", "2a", 0.8656, 0.027, 0.6851], ["O", "2a", 0.983, 0.4418, 0.2062]], "relaxed_in": "r²SCAN", "starting_structure": "a calculated one from the Materials Project"}, "values": {"refractive_index_at_long_wavelengths": 1.91, "electronic_permittivity": 3.64, "refractive_index_at_589_nm": 1.94, "refractive_index_at_589_nm_by_polarisation": {"at 50° from c": 1.93, "along b": 1.94, "at 14° from a": 1.96}, "birefringence_at_long_wavelengths": 0.021, "birefringence_at_589_nm": 0.022, "abbe_number": 35, "onset_of_direct_absorption_at_1_per_μm_eV": 4.0, "onset_above_band_gap_eV": 0.16, "onset_of_direct_absorption_at_10_per_μm_eV": 5.44, "direct_absorption_at_589_nm_per_μm": 0, "efficiency_of_an_ideal_solar_cell_0.5_μm_thick_by_direct_absorption_percent": 0.1}, "ground_state": {"method": "r²SCAN", "program": "dft", "energy_above_hull_meV_per_atom": 11, "magnetic_order": "none"}, "notes_on_the_results": {"notes": ["Every transition is moved up by 1.66 eV, which without the coupling would make the least direct gap 4.20 eV, as in HSE06. The coupling narrows r²SCAN's least direct gap by 0.34 eV, to 2.20 eV, which the shift makes 3.86 eV. It narrows r²SCAN's band gap by 0.33 eV, and the same change turns the 4.17 eV in HSE06 into 3.84 eV.", "Some polarisation reaches 1 per μm at 3.96 eV, and at 4.06 eV all of them do, a spread of 0.09 eV. The first polarisation lies at 9° from a and the last perpendicular to the ab plane, 83° apart.", "Up to 11 eV, the mean ε₂, smoothed by 0.1 eV, has peaks of 3.2 at 5.8 eV, 2.4 at 6.9 eV, 4.8 at 8.0 eV and 5.0 at 9.3 eV.", "Without the coupling, by the same functional and shift, absorption would reach 1 per μm at 4.77 eV, which is 0.60 eV above its band gap of 4.17 eV; the spread between polarisations would be 0.63 eV; the index at 589 nm would be 1.95; the Abbe number would be 35.2; a film's efficiency would be 0.0%.", "With an empty 5f shell, the real absorption can begin far under HSE06's gap. UO₃'s begins about 1 eV under it (Wei et al., Chem. Sci. 16, 6744, 2025), and uranyl salts absorb from 2.5 eV (Skrodzki et al., Sci. Rep. 8, 11629, 2018), though our HSE06 gives UO₂F₂ a gap of 5.0 eV. r²SCAN misplaces the f levels of uranium, so the transitions from or to them are unreliable."]}, "run_times": {"this_property": ["r²SCAN single point (20 atoms, 36 k-points): 28 s on 4 vCPUs (Intel Xeon).", "HSE06 single point with band energies (20 atoms, 36 k-points, bands at 7 k-points): 4.8 min on 16 vCPUs (Intel Xeon).", "r²SCAN+SOC single point with band energies (20 atoms, 36 k-points, with a search for the band edges over many further k-points): 48 s on 16 vCPUs (Intel Xeon).", "r²SCAN+SOC single point with independent-particle optics (20 atoms, 96 k-points, 768-point k-mesh for the optics, 244 empty bands): 59 min on 32 vCPUs (Intel Xeon).", "r²SCAN single point with independent-particle optics (20 atoms, 96 k-points, 768-point k-mesh for the optics, 202 bands): 3.0 min on 16 vCPUs (Intel Xeon).", "r²SCAN single point with independent-particle optics (20 atoms, 60 k-points, 202 bands, k·p interpolation between the k-points): 4.5 min on 4 vCPUs (Intel Xeon).", "Together these used 34 vCPU-hours."]}}